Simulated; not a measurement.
{"formula": "CaAuAl4Ge2", "space_group": "R-3m", "property": "relaxed structure and formation energy", "method": {"name": "r²SCAN", "program": "our DFT code", "known_error": "On alloys and other crystals with few anions or none in our tests, it missed measured formation enthalpies by 0.05 eV per atom and volumes by 1.5% on average. Its competing phases and elements may have used any of our builds. Put on one zero, their energies agreed within 0.13 meV per atom in nine of ten, but about one magnetic run in fifty ended in another state."}, "notes": ["A learned potential took the relaxation's first steps, and DFT finished it. No distortion of lower symmetry was looked for, except any that an order of spins or orbitals brings, so the crystal may be unstable against one.", "The values with spin–orbit coupling rest on a further run, with no atom moved. All the others leave it out. In our tests on six compounds, our DFT code and VASP differed by 0.01 eV per atom on average in the coupling's effect on the formation energy.", "The hull is built from a list of measured and predicted phases of these elements, in the same method. Most of those were relaxed by a learned potential and then loosely by DFT, which in a few left the potential's cell as it was.", "In our tests the cohesive energies of 22 transition metals missed by 0.4 eV per atom on average, and a compound carries its elements' errors in proportion.", "The states at the Fermi level are averaged over about 0.1 eV.", "A label such as Al1 counts that element's sites, in the structure's order.", "The formation energy is relative to fcc Ca, fcc Au, fcc Al and diamond Ge.", "Our list of phases has no other structure of this formula, so none was compared."], "structure": {"cell": {"a": 4.182, "c": 32.109}, "sites": [["Ca", "3a", 0, 0, 0], ["Au", "3b", 0, 0, 0.5], ["Al", "6c", 0, 0, 0.1946], ["Al", "6c", 0, 0, 0.4183], ["Ge", "6c", 0, 0, 0.2752]], "relaxed_in": "r²SCAN", "before_relaxation": {"source": "a guess, made by putting other elements into another crystal's structure, and relaxing or resizing it with learned potentials", "space_group": "R-3m", "cell": {"a": 4.204, "c": 31.971}, "sites": [["Ca", "3a", 0, 0, 0], ["Au", "3b", 0, 0, 0.5], ["Al", "6c", 0, 0, 0.1933], ["Al", "6c", 0, 0, 0.418], ["Ge", "6c", 0, 0, 0.2747]]}}, "values": {"formation_energy_eV_per_atom": -0.484, "energy_above_hull_meV_per_atom": 0, "cohesive_energy_eV_per_atom": 3.94, "band_gap_eV": 0.0, "states_at_fermi_level_per_eV_per_atom": 0.15, "unenhanced_sommerfeld_coefficient_mJ_per_K2_per_mol_of_atoms": 0.36, "density_g_per_cm3": 5.02, "volume_Å3_per_atom": 20.26, "magnetic_order": "none", "formation_energy_with_spin_orbit_eV_per_atom": -0.503, "band_gap_with_spin_orbit_eV": 0.0, "states_at_fermi_level_with_spin_orbit_per_eV_per_atom": 0.15, "dimensions_of_bonding": 3, "is_polar": false, "nearest_neighbours_Å": {"Al–Ge": 2.56, "Au–Al": 2.58, "Ca–Ge": 3.05}, "neighbours": {"Ca": "6 Ge at 3.05 Å [octahedron, angles 87 to 93°]", "Au": "8 Al (6 at 2.58 and 2 at 2.62 Å) [cube]", "Al1": "3 Au at 2.58 Å, 1 Ge at 2.59 Å and 6 Al (3 at 2.97 and 3 at 3.01 Å)", "Al2": "3 Ge at 2.56 Å, 1 Au at 2.62 Å and 3 Al at 2.97 Å", "Ge": "4 Al (3 at 2.56 and 1 at 2.59 Å) and 3 Ca at 3.05 Å"}, "shortest_distances_of_other_pairs_Å": {"Ca–Al": 3.64}, "lowest_mixture_of_other_formulas": [{"formula": "CaAl2Ge2", "space_group": "P-3m1", "share_of_atoms": 0.625, "formation_energy_eV_per_atom": -0.481, "structure_is_from": "the Materials Project"}, {"formula": "AuAl2", "space_group": "Fm-3m", "share_of_atoms": 0.375, "formation_energy_eV_per_atom": -0.483, "structure_is_from": "the Materials Project"}], "energy_above_that_mixture_meV_per_atom": -3}, "notes_on_the_results": {"notes": ["The relaxed crystal is itself among the listed phases, one built by analogy with a form of NdAuAl₄Ge₂.", "No moments survive from a start with parallel spins."]}, "run_times": {"relaxation_and_ground_state": ["The learned potential PET-MAD, first guess at the structure, which DFT may not use (8 atoms): 10 s on 4 vCPUs (AMD EPYC).", "Our DFT code, r²SCAN single point, 4 runs (8 atoms): from 6 s (64 k-points, spin-polarised) to 16 s (675 k-points) on 4 vCPUs, summing to 38 s.", "Our DFT code, r²SCAN relaxation (8 atoms, 338 k-points, 6 steps): 10 s on 16 vCPUs (AMD EPYC).", "Our DFT code, r²SCAN single point with band energies (8 atoms, 392 k-points, bands at 144 k-points): 7 s on 16 vCPUs (AMD EPYC).", "Our DFT code, r²SCAN single point with density of states (8 atoms, 121 k-points, 968-point k-mesh for the density of states): 11 s on 4 vCPUs (AMD EPYC).", "Our DFT code, r²SCAN+SOC single point with density of states (8 atoms, 121 k-points, 968-point k-mesh for the density of states): 13 s on 16 vCPUs (AMD EPYC).", "Together these used 12 vCPU-minutes."]}}